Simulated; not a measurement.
{"formula": "La2Ti2O7", "space_group": "C2/m", "property": "infrared spectrum", "method": {"name": "r²SCAN, from the harmonic vibrations at Γ and the Born charges", "program": "dft", "known_error": "In our tests of r²SCAN on 200 measured infrared and Raman lines of 41 crystals, half of the frequencies were within 1.6% and nine in ten within 7%, soft ones worst, but no intensity was compared with a measurement."}, "notes": ["By symmetry, the optical modes are 8Ag + 7Bg, seen in Raman spectra alone; and 6Au + 9Bu, seen in infrared spectra alone.", "Only a few kinds of bond are examined in naming a mode's motion, so it may also stretch others.", "The lines are at their harmonic, transverse frequencies. Stability away from Γ wasn't calculated. Intensities are areas, averaged over directions and for a mole of the formula as it's written. A relative one has the largest as 100, and is null where symmetry forbids the line. Brackets give the direction of the field that is absorbed. Only the main shares of the kinetic energy are given.", "The remaining notes are on the crystal's structure and ground state.", "In a wide-gap oxide of Ti, V, Nb, Ta, Mo or W, the gap in r²SCAN is typically 0 to 15% below the measured edge of absorption, by our tests."], "caution": "Some of these results are doubtful; see the notes after them.", "values": {"infrared_active_lines": 15, "strongest_line_cm-1": 643, "its_intensity_km_per_mol": 3620, "total_intensity_km_per_mol": 13383, "highest_polar_longitudinal_frequency_cm-1": 901, "lines": [{"frequency_cm-1": 77, "symmetry": "Bg", "relative_intensity": null, "raman_active": true, "kinetic_energy": "La 93%"}, {"frequency_cm-1": 114, "symmetry": "Bu (⊥ b)", "relative_intensity": 1, "raman_active": false, "kinetic_energy": "O 86%", "motion": "bends Ti₂O₇ groups"}, {"frequency_cm-1": 120, "symmetry": "Au (∥ b)", "relative_intensity": 3, "raman_active": false, "kinetic_energy": "O 73%, La 19%", "motion": "bends Ti₂O₇ groups"}, {"frequency_cm-1": 128, "symmetry": "Bg", "relative_intensity": null, "raman_active": true, "kinetic_energy": "O 64%, Ti 26%", "motion": "turns Ti₂O₇ groups"}, {"frequency_cm-1": 130, "symmetry": "Ag", "relative_intensity": null, "raman_active": true, "kinetic_energy": "La 79%"}, {"frequency_cm-1": 163, "symmetry": "Bg", "relative_intensity": null, "raman_active": true, "kinetic_energy": "La 80%, O 19%"}, {"frequency_cm-1": 163, "symmetry": "Bu (⊥ b)", "relative_intensity": 7, "raman_active": false, "kinetic_energy": "Ti 42%, La 39%, O 20%"}, {"frequency_cm-1": 168, "symmetry": "Au (∥ b)", "relative_intensity": 0, "raman_active": false, "kinetic_energy": "O 99%", "motion": "bends Ti₂O₇ groups"}, {"frequency_cm-1": 187, "symmetry": "Bu (⊥ b)", "relative_intensity": 19, "raman_active": false, "kinetic_energy": "O 60%, La 31%"}, {"frequency_cm-1": 216, "symmetry": "Ag", "relative_intensity": null, "raman_active": true, "kinetic_energy": "O 71%, La 16%", "motion": "turns Ti₂O₇ groups"}, {"frequency_cm-1": 240, "symmetry": "Au (∥ b)", "relative_intensity": 20, "raman_active": false, "kinetic_energy": "O 60%, La 23%, Ti 17%", "motion": "stretches La–O"}, {"frequency_cm-1": 253, "symmetry": "Ag", "relative_intensity": null, "raman_active": true, "kinetic_energy": "O 72%, Ti 25%", "motion": "bends Ti₂O₇ groups"}, {"frequency_cm-1": 268, "symmetry": "Bg", "relative_intensity": null, "raman_active": true, "kinetic_energy": "O 61%, Ti 25%", "motion": "turns Ti₂O₇ groups"}, {"frequency_cm-1": 274, "symmetry": "Bu (⊥ b)", "relative_intensity": 12, "raman_active": false, "kinetic_energy": "O 91%", "motion": "bends Ti₂O₇ groups"}, {"frequency_cm-1": 287, "symmetry": "Bu (⊥ b)", "relative_intensity": 6, "raman_active": false, "kinetic_energy": "O 70%, Ti 25%", "motion": "bends Ti₂O₇ groups"}, {"frequency_cm-1": 314, "symmetry": "Ag", "relative_intensity": null, "raman_active": true, "kinetic_energy": "O 64%, Ti 35%", "motion": "bends Ti₂O₇ groups"}, {"frequency_cm-1": 325, "symmetry": "Bg", "relative_intensity": null, "raman_active": true, "kinetic_energy": "O 97%", "motion": "bends Ti₂O₇ groups"}, {"frequency_cm-1": 335, "symmetry": "Ag", "relative_intensity": null, "raman_active": true, "kinetic_energy": "O 82%, Ti 17%", "motion": "bends Ti₂O₇ groups"}, {"frequency_cm-1": 348, "symmetry": "Au (∥ b)", "relative_intensity": 3, "raman_active": false, "kinetic_energy": "O 84%, Ti 16%", "motion": "bends Ti₂O₇ groups"}, {"frequency_cm-1": 354, "symmetry": "Bg", "relative_intensity": null, "raman_active": true, "kinetic_energy": "O 92%", "motion": "bends Ti₂O₇ groups"}, {"frequency_cm-1": 371, "symmetry": "Bu (⊥ b)", "relative_intensity": 29, "raman_active": false, "kinetic_energy": "O 88%", "motion": "bends Ti₂O₇ groups"}, {"frequency_cm-1": 456, "symmetry": "Ag", "relative_intensity": null, "raman_active": true, "kinetic_energy": "Ti 58%, O 42%", "motion": "stretches Ti–O symmetrically"}, {"frequency_cm-1": 494, "symmetry": "Au (∥ b)", "relative_intensity": 0, "raman_active": false, "kinetic_energy": "O 99%", "motion": "bends Ti₂O₇ groups"}, {"frequency_cm-1": 626, "symmetry": "Bu (⊥ b)", "relative_intensity": 68, "raman_active": false, "kinetic_energy": "O 82%, Ti 18%", "motion": "stretches Ti–O"}, {"frequency_cm-1": 636, "symmetry": "Au (∥ b)", "relative_intensity": 86, "raman_active": false, "kinetic_energy": "O 62%, Ti 38%", "motion": "stretches Ti–O antisymmetrically"}, {"frequency_cm-1": 643, "symmetry": "Bu (⊥ b)", "relative_intensity": 100, "raman_active": false, "kinetic_energy": "O 58%, Ti 42%", "motion": "stretches Ti–O antisymmetrically"}, {"frequency_cm-1": 675, "symmetry": "Ag", "relative_intensity": null, "raman_active": true, "kinetic_energy": "O 65%, Ti 34%", "motion": "stretches Ti–O antisymmetrically"}, {"frequency_cm-1": 684, "symmetry": "Bg", "relative_intensity": null, "raman_active": true, "kinetic_energy": "O 62%, Ti 37%", "motion": "stretches Ti–O antisymmetrically"}, {"frequency_cm-1": 793, "symmetry": "Ag", "relative_intensity": null, "raman_active": true, "kinetic_energy": "O 92%", "motion": "stretches Ti–O symmetrically"}, {"frequency_cm-1": 846, "symmetry": "Bu (⊥ b)", "relative_intensity": 15, "raman_active": false, "kinetic_energy": "O 98%", "motion": "stretches Ti–O antisymmetrically"}]}, "structure": {"cell": {"a": 7.484, "b": 9.592, "c": 5.157, "beta": 101.18}, "sites": [["La", "4g", 0, 0.3005, 0], ["Ti", "4i", 0.2292, 0, 0.418], ["O", "2c", 0, 0, 0.5], ["O", "4i", 0.3955, 0, 0.725], ["O", "8j", 0.2437, 0.1552, 0.2221]], "relaxed_in": "r²SCAN", "starting_structure": "a calculated one from the Alexandria database"}, "ground_state": {"method": "r²SCAN", "program": "dft", "energy_above_hull_meV_per_atom": 88, "magnetic_order": "none"}, "notes_on_the_results": {"notes": ["The second strongest line, at 636 cm⁻¹, is 86% as strong as the strongest, so a small error could make them change places.", "The Born charges, as means over directions and each element's atoms, are 4.34 for La, 4.26 for Ti and −2.46 for O. A line's dipole needn't follow from the mean Born charges, since their principal values run from −5.45 to −0.85 for O.", "The remaining notes are on the crystal's structure and ground state.", "The crystal lies 88 meV per atom above another structure of this formula, a measured one (COD 1001022) in space group P2_1."]}, "run_times": {"this_property": ["r²SCAN DFPT Γ-point phonons, permittivity and Born charges with their ground state (11 atoms, 48 k-points, further k-points of its own for the field's response): 21 s on 16 vCPUs (AMD EPYC)."]}}